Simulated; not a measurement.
{"formula": "Li2NiSn(PO4)2", "space_group": "P2_1/m", "property": "orbital make-up of the electronic states", "method": {"name": "r²SCAN+U (U = 2.4 eV on Ni), with Löwdin's projections of the states", "program": "our DFT code", "known_error": "In our tests on eleven compounds of Cr to Ni, VASP's U, which acts on other orbitals than our DFT code's, gave the d states 1 to 9 points more of the valence edge, in one made the lowest empty state another band's, and moved the d states' centre up by up to 0.4 eV and the anion's p down by up to 0.6 in the five where those were compared, while another choice of orbitals often changes a share by 10 to 60% of itself."}, "notes": ["Our DFT code projects the states on free atoms' orbitals, made orthogonal by Löwdin's method, and our own script averages over energy, so counts and shares are approximate.", "A shell's centre is the mean energy of the middle 80% of its filled states, over all its element's atoms, and its marks are the means around their 10% and 90% points. Its count includes its share of the bonds, so a formally empty shell has one too.", "What a shell has below the lowest energy that is counted, as in the 2s bands of N, O and F, is left out, so its count can be short.", "Energies are from the valence-band top, and states are counted down to −12 eV, or −17 for Sn 5s. A shell may have gaps between its marks, so its centre is a mean and needn't be a level. Weight in a distant band can pull a mark far out, and the centre too.", "The U lowers the filled states of the shell that it acts on and raises the empty ones, so these figures depend on its size.", "The shares of the highest filled and the lowest empty state are means over any states that are degenerate with them. Those within 0.3 eV can differ, since a flatter band nearby can outweigh that state.", "The rest of the states lies in shells that aren't named, such as most elements' outer s, or in no orbital, as between the atoms. Most metals' empty p shells aren't projected on, so their neighbours' counts and shares take in part of that weight.", "These states are calculated without spin–orbit coupling, which would split Sn 5p.", "The remaining notes are on the crystal's structure and ground state.", "In our tests on oxides of divalent Mn or Ni, the gap in r²SCAN with a U was mostly too narrow, by up to 1.8 eV.", "r²SCAN+U can choose the wrong magnetic order, or give one to a crystal that really has none."], "values": {"filled_shells": {"Ni 3d": {"electrons_per_atom": 8.2, "centre_eV": -3.5, "lower_mark_eV": -6.1, "upper_mark_eV": -1.8}, "Sn 5s": {"electrons_per_atom": 1.8, "centre_eV": -3.61, "lower_mark_eV": -8.4, "upper_mark_eV": -0.2}, "Sn 5p": {"electrons_per_atom": 1.0, "centre_eV": -4.33, "lower_mark_eV": -7.6, "upper_mark_eV": -0.5}, "P 3p": {"electrons_per_atom": 1.1, "centre_eV": -6.42, "lower_mark_eV": -7.5, "upper_mark_eV": -4.1}, "O 2p": {"electrons_per_atom": 5.1, "centre_eV": -4.23, "lower_mark_eV": -7.5, "upper_mark_eV": -1.9}}, "shares_within_0.3_eV_of_the_valence_band_top_percent": {"O 2p": 45, "Sn 5s": 39, "Sn 5p": 8, "Ni 3d": 3, "the rest": 4}, "shares_within_0.3_eV_of_the_conduction_band_bottom_percent": {"Ni 3d": 85, "O 2p": 7, "Sn 5p": 2, "P 3p": 1, "the rest": 4}, "shares_of_the_highest_filled_state_percent": {"O 2p": 46, "Sn 5s": 39, "Sn 5p": 10, "Ni 3d": 2, "the rest": 3}, "shares_of_the_lowest_empty_state_percent": {"Ni 3d": 84, "O 2p": 6, "Sn 5p": 3, "Sn 5s": 1, "P 3p": 1, "the rest": 5}}, "structure": {"cell": {"a": 4.757, "b": 6.139, "c": 11.427, "beta": 91.71}, "sites": [["Li", "2a", 0, 0, 0], ["Li", "2d", 0.5, 0, 0.5], ["Ni", "2e", 0.0784, 0.25, 0.6988], ["Sn", "2e", 0.4679, 0.25, 0.229], ["P", "2e", 0.6741, 0.25, 0.8596], ["P", "2e", 0.908, 0.25, 0.4248], ["O", "2e", 0.2267, 0.25, 0.4081], ["O", "2e", 0.3567, 0.25, 0.8414], ["O", "2e", 0.769, 0.25, -0.0113], ["O", "2e", 0.8174, 0.25, 0.5528], ["O", "4f", 0.1817, 0.5512, 0.2005], ["O", "4f", 0.2413, 0.548, 0.6333]], "relaxed_in": "r²SCAN+U (U = 2.4 eV on Ni)", "starting_structure": "a calculated one from the Alexandria database"}, "ground_state": {"method": "r²SCAN+U", "program": "our DFT code", "energy_above_hull_meV_per_atom": 86, "magnetic_order": "antiferromagnetic"}, "run_times": {"this_property": ["Our DFT code, r²SCAN+U single point with density of states (28 atoms, 72 k-points, 540-point k-mesh for the density of states, spin-polarised): 5.3 min on 16 vCPUs (Intel Xeon)."]}}